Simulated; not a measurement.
{"title": "First ligand exchange, on GaAs(110), with one OH on each top Ga and one H on each top As: ZnEt₂ binds at O–H and loses Et as C₂H₆", "sort": "first ligand exchange", "process": "Steps of this sort occur in a precursor's half-cycle of atomic layer deposition. These molecules and this surface are one of many combinations that were calculated for comparison, and need not be a working process.", "equation": "O–H* + ZnEt₂ → O–ZnEt* + C₂H₆", "notation": "A star marks what is bound to the surface. Et is ethyl.", "surface": "GaAs(110), with one OH on each top Ga and one H on each top As", "molecules": ["ZnEt₂, diethylzinc (DEZ)", "C₂H₆, ethane"], "series": [{"series": "on several surfaces: ZnEt₂ binds at X–H and loses Et as C₂H₆", "what_changes": "the surface", "here": "GaAs(110), with one OH on each top Ga and one H on each top As"}], "method": {"slab": "The slab was cut from the bulk crystal, with 5 atomic layers and the same ending on its back. That and the lowest 2 atomic layers are held. The best arrangements from annealing with the learned potential PET-MAD-S were at most 0.01 eV lower in DFT. The cell has r²SCAN+rVV10's own lattice constants. For this record DFT relaxed all but the 42 held atoms of the slab's 96 (Ga₃₀As₃₀H₂₄O₁₂), in a periodic cell of 11.98 by 11.30 Å at 90° (1.35 nm²) that is 30 Å high.", "dft": "Plane-wave PAW DFT in our DFT code, with a cutoff of 540 eV (around which the plane waves fade out), a 2×2 mesh of k-points shifted from Γ by 0.5 and 0.5 of a step, Gaussian smearing of 0.01 eV and a dipole correction. Each gas is one molecule in a box, at the same cutoff. Structures were converged on r²SCAN+rVV10's own forces, to 0.03 eV/Å unless a doubt says otherwise, by our optimiser, in which a learned potential only chooses the next point. Each energy is then a single point with a search for lower electronic states, magnetic ones included. The values in HSE06-D3(BJ), rev-vdW-DF2, RPBE and ωB97M-V are such single points on r²SCAN+rVV10's structures, and not those methods' own minima or saddles. RPBE has no dispersion term, so can put a state that dispersion binds, as it does a large adsorbed molecule, far too high.", "search": "Paths were searched with the potential PET-MAD (PET-MAD-S 1.6, learned from r²SCAN without spin), with D3(BJ) added. From 4 choices of reacting atoms it relaxed 220 poses with the bonds half made, tried to climb from 32 of them to saddles, and drove the bonds from 20 other starts, and found 52 paths, repeats included. The choices were of these sorts: at an OH bonded to one Ga, with that group's own hydrogen; at an OH bonded to one Ga, with that group's own hydrogen, from a start that also touches an OH bonded to one Ga. A second learned potential made 192 further searches for saddles and relaxed 200 poses of the adsorbed gas. The path that is given began as the second potential's proposal. 9 of the lowest paths were then tried in DFT. The record gives one that runs downhill from the gas if there is one, and otherwise the lowest, preferring those without side reactions. Each saddle has a negative curvature in DFT, and was followed down on both sides. A lower path, or another reaction altogether, may exist. Any barrier between the gas and the path's start wasn't searched for in DFT.", "zero_point_terms": "They are harmonic, from the vibrations of 18 atoms at and around the reacting bonds, with all the others held. Each is for r²SCAN+rVV10's own states, and needn't suit a method whose value is between others.", "warnings": "The optimiser's points go through the program's interface for dynamics, which can warn of a trajectory's energy whenever the search jumps to an unrelated structure. A real change of electronic state at a given structure shows against its single point, and is then listed as a doubt."}, "known_errors": ["This sort of step missed our check against measurements. Against 4 measured apparent activation energies, of silanes with silica's OH and of water with Al–CH₃, with zero-point terms added, r²SCAN+rVV10 was off by 0.27 eV on average (31% of their mean size), and too low in 2. On the same structures the error was 0.26 eV (30%) in HSE06-D3(BJ), 0.28 eV (33%) in rev-vdW-DF2, 0.48 eV (56%) in RPBE. Of 5 differences over 0.3 eV between those cases, r²SCAN+rVV10 had the right sign in 3, and was off by 0.45 eV (55%) on average. One reference was measured in supercritical CO₂, and one is our slope through two measured rates. No barrier of a metal precursor, or on a nitride, was checked. As a rough test of energies, one molecule's ligand exchanges in r²SCAN+rVV10 released this share of a whole cycle's measured heat, which includes the film's condensation: 72% for Al₂O₃.", "In 97 random steps of this kind, searched with one potential, a second search with twice the tries found a path more than 0.1 eV lower, or one with no barrier, in 16, where barriers averaged 0.9 eV. Three slower ones hadn't ended, and neither search can find a mechanism that wasn't among its routes.", "On our structures, mostly of non-metals, VASP's single points repeated 133 of r²SCAN+rVV10's barriers to 0.008 eV on average (1% of their mean size), and 159 reaction energies to 0.012 eV (1%). A finer k-mesh moved such values by under 0.01 eV on average (under 1%), and by 0.17 eV at most.", "Energies are electronic ones, extrapolated to no smearing, with no zero-point, thermal or entropy terms and no spin–orbit coupling. They hold for this slab and coverage, and the slab's size wasn't varied for this case."], "reacting_bonds": {"site_and_mechanism": "at an OH bonded to one Ga, with that group's own hydrogen", "bonds_to_form": ["H62–C106", "Zn97–O61"], "bonds_to_break": ["O61–H62", "Zn97–C106"]}, "outcome": "One saddle was found on the path.", "values": [{"quantity": "barrier", "definition": "The energy of the saddle less that of the adsorbed complex. The path itself starts 0.04 eV above the latter, and no barrier between those two was calculated.", "eV": {"r²SCAN+rVV10": 0.71, "HSE06-D3(BJ)": 0.8, "rev-vdW-DF2": 0.79, "RPBE": 0.88, "ωB97M-V": 0.92}, "agreement": "The slab's 4 methods with dispersion span 0.21 eV, or 30% of r²SCAN+rVV10's value.", "zero_point_term_to_add_eV": {"r²SCAN+rVV10": -0.11}}, {"quantity": "saddle's energy from the gas", "definition": "The energy of the saddle less that of the reactants apart. It's negative where the saddle lies below the gas's level.", "eV": {"r²SCAN+rVV10": -0.16, "HSE06-D3(BJ)": -0.09, "rev-vdW-DF2": 0.14, "RPBE": 1.26, "ωB97M-V": 0.04}, "agreement": "The slab's 4 methods with dispersion disagree on the sign, and span 0.30 eV, or 188% of r²SCAN+rVV10's value. RPBE, without dispersion, has the opposite sign to r²SCAN+rVV10.", "zero_point_term_to_add_eV": {"r²SCAN+rVV10": -0.07}}, {"quantity": "reverse barrier", "definition": "The energy of the saddle less that of the path's end.", "eV": {"r²SCAN+rVV10": 1.58, "HSE06-D3(BJ)": 1.59, "rev-vdW-DF2": 1.61, "RPBE": 1.79, "ωB97M-V": 1.67}, "agreement": "The slab's 4 methods with dispersion span 0.09 eV, or 6% of r²SCAN+rVV10's value.", "zero_point_term_to_add_eV": {"r²SCAN+rVV10": -0.14}}, {"quantity": "largest rise", "definition": "Each method's own largest rise from one state to a later one, between the reactants and the products, among the states that it calculated. In r²SCAN+rVV10 it's from the adsorbed complex to the saddle.", "eV": {"r²SCAN+rVV10": 0.71, "HSE06-D3(BJ)": 0.8, "rev-vdW-DF2": 0.79, "RPBE": 1.26, "ωB97M-V": 0.92}, "agreement": "The slab's 4 methods with dispersion span 0.21 eV, or 30% of r²SCAN+rVV10's value.", "zero_point_term_to_add_eV": {"r²SCAN+rVV10": -0.11}}, {"quantity": "adsorption energy", "definition": "The energy of the adsorbed complex less that of the reactants apart. It's negative where the gas binds, before it reacts. Only places near the reacting sites were searched.", "eV": {"r²SCAN+rVV10": -0.87, "HSE06-D3(BJ)": -0.89, "rev-vdW-DF2": -0.65, "RPBE": 0.39, "ωB97M-V": -0.88}, "agreement": "The slab's 4 methods with dispersion agree on the sign, and span 0.24 eV, or 28% of r²SCAN+rVV10's value. RPBE, without dispersion, has the opposite sign to r²SCAN+rVV10.", "zero_point_term_to_add_eV": {"r²SCAN+rVV10": 0.04}}, {"quantity": "reaction energy", "definition": "The energy of the products apart less that of the reactants apart. It's negative where the step releases energy. The surface after was relaxed from this path's end, and may not be in its lowest form.", "eV": {"r²SCAN+rVV10": -1.47, "HSE06-D3(BJ)": -1.4, "rev-vdW-DF2": -1.25, "RPBE": -0.7, "ωB97M-V": -1.34}, "agreement": "The slab's 4 methods with dispersion agree on the sign, and span 0.22 eV, or 15% of r²SCAN+rVV10's value. RPBE, without dispersion, has the same sign as r²SCAN+rVV10.", "zero_point_term_to_add_eV": {"r²SCAN+rVV10": 0.04}}, {"quantity": "reaction energy before anything leaves", "definition": "The energy of the path's end less that of the reactants apart.", "eV": {"r²SCAN+rVV10": -1.74, "HSE06-D3(BJ)": -1.68, "rev-vdW-DF2": -1.47, "RPBE": -0.53, "ωB97M-V": -1.63}, "agreement": "The slab's 4 methods with dispersion agree on the sign, and span 0.27 eV, or 16% of r²SCAN+rVV10's value. RPBE, without dispersion, has the same sign as r²SCAN+rVV10.", "zero_point_term_to_add_eV": {"r²SCAN+rVV10": 0.07}}, {"quantity": "desorption energy of what leaves", "definition": "The energy of the products apart less that of the path's end. It includes the surface's relaxation afterwards, and no barrier to it was searched for.", "eV": {"r²SCAN+rVV10": 0.27, "HSE06-D3(BJ)": 0.28, "rev-vdW-DF2": 0.22, "RPBE": -0.17, "ωB97M-V": 0.29}, "agreement": "The slab's 4 methods with dispersion agree on the sign, and span 0.07 eV, or 26% of r²SCAN+rVV10's value. RPBE, without dispersion, has the opposite sign to r²SCAN+rVV10.", "zero_point_term_to_add_eV": {"r²SCAN+rVV10": -0.03}}], "rate_constants": {"about": "log₁₀ of rates in s⁻¹ over one saddle at one site, by harmonic transition-state theory. Each takes its method's energies, and r²SCAN+rVV10's quantum vibrations of the atoms that the zero-point terms cover, with those under 50 cm⁻¹ raised to that. The spread is that of the methods with dispersion. It isn't the whole error, since tunnelling, other paths, anharmonic motion and the other atoms' entropy are left out. None is given where a barrier is too low for the theory, or from a molecule that the method binds by under 3kT. They haven't been checked against measurements, and aren't rates of growth or etching.", "tables": [{"of": "From the gas over the saddle. It's for a free site and an ideal gas at 1 Torr, and holds while adsorbed molecules mostly desorb again. None is given where they would mostly fill the site.", "rates": [{"celsius": 100, "log10_per_second": {"r²SCAN+rVV10": 2.0, "HSE06-D3(BJ)": 1.0, "rev-vdW-DF2": -2.1, "RPBE": -17.3, "ωB97M-V": -0.7}, "spread_in_decades": 4.1}, {"celsius": 200, "log10_per_second": {"r²SCAN+rVV10": 1.4, "HSE06-D3(BJ)": 0.6, "rev-vdW-DF2": -1.8, "RPBE": -13.8, "ωB97M-V": -0.7}, "spread_in_decades": 3.2}, {"celsius": 300, "log10_per_second": {"r²SCAN+rVV10": 1.0, "HSE06-D3(BJ)": 0.4, "rev-vdW-DF2": -1.6, "RPBE": -11.5, "ωB97M-V": -0.7}, "spread_in_decades": 2.6}, {"celsius": 400, "log10_per_second": {"r²SCAN+rVV10": 0.8, "HSE06-D3(BJ)": 0.3, "rev-vdW-DF2": -1.5, "RPBE": -9.9, "ωB97M-V": -0.7}, "spread_in_decades": 2.3}]}, {"of": "From the adsorbed complex over the saddle. The molecule can desorb instead, so this doesn't rank gases by how readily they react.", "rates": [{"celsius": 100, "log10_per_second": {"r²SCAN+rVV10": 3.9, "HSE06-D3(BJ)": 2.8, "rev-vdW-DF2": 2.9, "RPBE": null, "ωB97M-V": 1.1}, "spread_in_decades": 2.8}, {"celsius": 200, "log10_per_second": {"r²SCAN+rVV10": 5.7, "HSE06-D3(BJ)": 4.8, "rev-vdW-DF2": 4.8, "RPBE": null, "ωB97M-V": 3.4}, "spread_in_decades": 2.3}, {"celsius": 300, "log10_per_second": {"r²SCAN+rVV10": 6.8, "HSE06-D3(BJ)": 6.1, "rev-vdW-DF2": 6.1, "RPBE": null, "ωB97M-V": 5.0}, "spread_in_decades": 1.8}, {"celsius": 400, "log10_per_second": {"r²SCAN+rVV10": 7.6, "HSE06-D3(BJ)": 7.0, "rev-vdW-DF2": 7.0, "RPBE": null, "ωB97M-V": 6.0}, "spread_in_decades": 1.6}]}, {"of": "Backwards from the path's end over the saddle. The molecule can desorb instead, so this doesn't rank gases by how readily they react.", "rates": [{"celsius": 100, "log10_per_second": {"r²SCAN+rVV10": -7.8, "HSE06-D3(BJ)": -8.0, "rev-vdW-DF2": -8.3, "RPBE": null, "ωB97M-V": -9.0}, "spread_in_decades": 1.2}, {"celsius": 200, "log10_per_second": {"r²SCAN+rVV10": -3.7, "HSE06-D3(BJ)": -3.9, "rev-vdW-DF2": -4.1, "RPBE": null, "ωB97M-V": -4.7}, "spread_in_decades": 1.0}, {"celsius": 300, "log10_per_second": {"r²SCAN+rVV10": -1.1, "HSE06-D3(BJ)": -1.2, "rev-vdW-DF2": -1.4, "RPBE": null, "ωB97M-V": -1.8}, "spread_in_decades": 0.7}, {"celsius": 400, "log10_per_second": {"r²SCAN+rVV10": 0.8, "HSE06-D3(BJ)": 0.7, "rev-vdW-DF2": 0.5, "RPBE": null, "ωB97M-V": 0.2}, "spread_in_decades": 0.6}]}]}, "notes": ["A separate search over sites and conformers found no product of this equation alone that lies more than 0.05 eV below this path's."], "states": {"about": "All of these are r²SCAN+rVV10's, unless a key names another method. An atom's number is its place in the cell, and a bonded neighbour is any atom within about 1.3 times the sum of the covalent radii, which at a saddle can be a mere contact. Energies count from the surface before the step, with any arriving gas far away. An imaginary wavenumber is from DFT's curvature along a direction that the optimiser's model gave, so its size is a lower limit. Stiff vibrations are the harmonic ones above 1300 cm⁻¹, of the atoms around the reacting bonds alone. A slab's gap and edges are those of the whole thin slab at its k-points, surface states and underside included, so they aren't the material's own. Those points omit Γ, so they can overstate even the slab's gap, and serve only to compare states. Where a molecule has no bound empty level, its LUMO is a state of its box. The dipole is the whole cell's, and is positive where its positive end is on top.", "in_order": [{"state": "the surface before the step", "is": "a minimum", "lengths_Å": {"O61–H62": 0.96}, "stiff_vibrations_per_cm": [3815], "bonded_neighbours_Å": {"O61": "H62 0.96, Ga49 1.81", "H62": "O61 0.96"}, "bader_charges_e": {"O61": -1.22, "H62": 0.57}, "gap_eV": {"r²SCAN+rVV10": 2.64, "HSE06-D3(BJ)": 3.11}, "band_edges_from_the_vacuum_eV": {"r²SCAN+rVV10": {"highest_filled": -5.56, "lowest_empty": -2.92}, "HSE06-D3(BJ)": {"highest_filled": -5.82, "lowest_empty": -2.71}}, "dipole_e_Å": 0.0}, {"state": "the arriving gas", "is": "a molecule of ZnC₄H₁₀", "lengths_Å": {"Zn97–C106": 1.93}, "bonded_neighbours_Å": {"Zn97": "C106 1.93, C99 1.93", "C106": "H110 1.10, H111 1.10, C105 1.53, Zn97 1.93"}, "bader_charges_e": {"Zn97": 0.78, "C106": -0.31}, "homo_lumo_gap_eV": {"r²SCAN+rVV10": 5.15, "HSE06-D3(BJ)": 5.59}}, {"state": "the adsorbed complex", "is": "a minimum off the path, the lowest that was found with the gas whole, which may lie at another site", "energy_eV": -0.87, "lengths_Å": {"Zn97–C106": 1.97, "Zn97–O61": 2.2, "Zn97–Ga49": 3.68}, "bonded_neighbours_Å": {"Ga49": "O61 1.84, As55 2.43, As59 2.44, As43 2.46", "O61": "H62 0.97, Ga49 1.84, Zn97 2.20", "Zn97": "C106 1.97, C99 1.97, O61 2.20", "C106": "H110 1.10, H111 1.10, C105 1.53, Zn97 1.97"}, "bader_charges_e": {"Ga49": 1.13, "O61": -1.26, "Zn97": 0.87, "C106": -0.3, "sum over the atoms from the gas": -0.03}, "gap_eV": {"r²SCAN+rVV10": 2.37, "HSE06-D3(BJ)": 3.09}, "dipole_e_Å": -0.08}, {"state": "the path's start", "is": "a minimum", "energy_eV": -0.83, "lengths_Å": {"H62–C106": 3.73, "Zn97–O61": 2.42, "O61–H62": 0.96, "Zn97–C106": 1.98}, "other_bonds_since_the_reactants": "O65–Zn97 formed"}, {"state": "the saddle", "is": "a saddle", "energy_eV": -0.16, "lengths_Å": {"H62–C106": 1.48, "Zn97–O61": 2.14, "O61–H62": 1.2, "Zn97–C106": 2.2}, "angles_deg": {"O61–H62–C106": 172, "Zn97–C106–H62": 55, "H62–O61–Zn97": 57, "C106–Zn97–O61": 76}, "imaginary_wavenumber_per_cm": 1143, "bonded_neighbours_Å": {"O61": "H62 1.20, Ga49 1.79, Zn97 2.14", "H62": "O61 1.20, Zn97 1.81", "Zn97": "H62 1.81, C99 1.97, C106 2.20, O65 2.12, O61 2.14", "C106": "H111 1.10, H110 1.10, C105 1.54, Zn97 2.20"}, "bader_charges_e": {"O61": -1.25, "H62": 0.44, "Zn97": 1.04, "C106": -0.36}, "gap_eV": {"r²SCAN+rVV10": 2.26, "HSE06-D3(BJ)": 2.99}, "dipole_e_Å": -0.03, "other_bonds_since_the_reactants": "O65–Zn97 formed"}, {"state": "the path's end", "is": "a minimum", "energy_eV": -1.74, "lengths_Å": {"H62–C106": 1.09, "Zn97–O61": 1.81, "O61–H62": 3.38, "Zn97–C106": 3.66}, "bonded_neighbours_Å": {"O61": "Ga49 1.76, Zn97 1.81", "H62": "C106 1.09", "Zn97": "O61 1.81, O65 2.22, C99 1.94", "C106": "H111 1.09, H110 1.09, H62 1.09, C105 1.52"}, "bader_charges_e": {"O61": -1.25, "H62": -0.03, "Zn97": 1.04, "C106": 0.04}, "gap_eV": {"r²SCAN+rVV10": 2.63, "HSE06-D3(BJ)": 3.1}, "dipole_e_Å": 0.0, "other_bonds_since_the_reactants": "O65–Zn97 formed"}, {"state": "the surface after the step", "is": "a minimum", "lengths_Å": {"Zn97–O61": 1.81}, "bonded_neighbours_Å": {"O61": "Ga49 1.76, Zn97 1.81", "Zn97": "O61 1.81, O65 2.21, C99 1.94"}, "bader_charges_e": {"O61": -1.26, "Zn97": 1.04}, "gap_eV": {"r²SCAN+rVV10": 2.63, "HSE06-D3(BJ)": 3.1}, "band_edges_from_the_vacuum_eV": {"r²SCAN+rVV10": {"highest_filled": -5.57, "lowest_empty": -2.94}, "HSE06-D3(BJ)": {"highest_filled": -5.85, "lowest_empty": -2.75}}, "dipole_e_Å": -0.01, "other_bonds_since_the_reactants": "O65–Zn97 formed"}, {"state": "the leaving gas", "is": "a molecule of C₂H₆", "lengths_Å": {"H62–C106": 1.09}, "bonded_neighbours_Å": {"H62": "C106 1.09", "C106": "H111 1.09, H62 1.09, H110 1.09, C105 1.52"}, "bader_charges_e": {"H62": -0.02, "C106": 0.06}, "homo_lumo_gap_eV": {"r²SCAN+rVV10": 8.36, "HSE06-D3(BJ)": 8.75}}]}, "structures": {"about": "Positions in Å of the reacting groups and the atoms that hold them, with the vacuum along +z. The slab is periodic in its plane, so two bonded atoms may be printed a cell apart. The minima and saddles are r²SCAN+rVV10's.", "the path's start": "Ga49 4.02 11.29 16.05; O61 4.25 10.16 17.47; H62 3.45 10.00 17.96; O65 7.72 10.24 17.51; Zn97 6.07 10.25 19.08; C98 7.45 7.63 19.49; C99 6.11 8.35 19.64; H100 7.44 6.61 19.89; H101 7.75 7.53 18.43; H102 8.26 8.16 19.99; H103 5.84 8.35 20.70; H104 5.32 7.77 19.15; C105 4.70 12.90 19.48; C106 6.04 12.17 19.53; H107 3.95 12.42 20.12; H108 4.76 13.95 19.81; H109 4.27 12.91 18.47; H110 6.78 12.72 18.93; H111 6.43 12.23 20.56", "the saddle": "Ga49 4.03 11.22 16.09; O61 4.27 10.26 17.58; H62 4.69 10.96 18.46; O65 7.67 10.31 17.53; Zn97 6.01 9.76 18.73; C98 7.85 7.54 19.43; C99 6.44 8.08 19.66; H100 8.04 6.61 19.98; H101 8.03 7.34 18.37; H102 8.61 8.26 19.75; H103 6.28 8.27 20.73; H104 5.70 7.32 19.39; C105 4.23 12.73 19.52; C106 5.37 11.70 19.54; H107 3.27 12.27 19.76; H108 4.38 13.54 20.25; H109 4.12 13.20 18.54; H110 6.31 12.21 19.32; H111 5.46 11.32 20.56", "the path's end": "Ga49 4.06 11.24 16.15; O61 4.22 10.20 17.56; H62 6.42 12.18 19.17; O65 7.50 10.30 17.46; Zn97 5.66 9.59 18.47; C98 7.86 8.03 19.67; C99 6.43 8.52 19.90; H100 8.20 7.37 20.47; H101 7.95 7.47 18.73; H102 8.58 8.86 19.63; H103 6.38 9.11 20.82; H104 5.77 7.67 20.06; C105 4.51 13.08 19.68; C106 6.03 12.99 19.79; H107 4.03 12.15 19.97; H108 4.12 13.88 20.31; H109 4.19 13.30 18.66; H110 6.51 13.91 19.46; H111 6.34 12.80 20.81"}, "run_times": ["search for the step's paths with the learned potential PET-MAD and D3(BJ) (111 atoms): 2,013 s on 16 vCPUs (Intel Xeon).", "first guesses at the step's saddles with the learned potential PET-MAD and D3(BJ) (111 atoms): 285 s on 16 vCPUs (Intel Xeon).", "searches for saddles and their ends with a learned potential, and not DFT, 3 runs (111 atoms): 33 to 132 s each on one shared H100.", "turning groups about their bonds, with no energies: 3 s on 4 vCPUs (AMD EPYC).", "relaxations with a learned potential, and not DFT, 2 runs (103 to 111 atoms): 40 to 48 s each on one shared H100.", "checks of the proposed structures with the learned potential PET-MAD and D3(BJ), 2 runs (111 atoms): 49 to 270 s each on 8 vCPUs (AMD EPYC, Intel Xeon).", "r²SCAN+rVV10 relaxation in our DFT code, with the learned potential PET-MAD choosing the steps, 12 runs (96 to 111 atoms): 51 to 420 s each on 16 vCPUs (AMD EPYC, Intel Xeon).", "r²SCAN+rVV10 single point in our DFT code, with a search for lower electronic states, 15 runs (96 to 111 atoms): 150 to 487 s each on 16 vCPUs (AMD EPYC, AMD EPYC 9755, Intel Xeon, Intel Xeon 6975P-C).", "r²SCAN+rVV10 relaxation of a molecule in our DFT code, with the learned potential PET-MAD choosing the steps, 3 runs (8 to 15 atoms): 24 to 30 s each on 8 vCPUs (AMD EPYC).", "r²SCAN+rVV10 single point of a molecule in our DFT code, with a search for lower electronic states, 3 runs (8 to 15 atoms): 20 to 37 s each on 8 vCPUs (AMD EPYC, AMD EPYC 9755).", "r²SCAN+rVV10 search for saddles and their ends in our DFT code, with the learned potential PET-MAD choosing the steps (111 atoms): 3,884 s on 16 vCPUs (AMD EPYC).", "search for the lowest product with the learned potential PET-MAD and D3(BJ) (111 atoms): 603 s on 16 vCPUs (AMD EPYC).", "rev-vdW-DF2 single point of a molecule in our DFT code, with a search for lower electronic states, 2 runs (8 to 15 atoms): 21 s each on 8 vCPUs (AMD EPYC, AMD EPYC 9755).", "RPBE single point of a molecule in our DFT code, with a search for lower electronic states, 2 runs (8 to 15 atoms): 12 to 16 s each on 8 vCPUs (AMD EPYC, AMD EPYC 9755).", "HSE06-D3(BJ) single point of a molecule in our DFT code, with a search for lower electronic states, 2 runs (8 to 15 atoms): 17 to 31 s each on 8 vCPUs (AMD EPYC, AMD EPYC 9755).", "ωB97M-V single point of a molecule in our DFT code, with a search for lower electronic states, 2 runs (8 to 15 atoms): 56 to 85 s each on 8 vCPUs (AMD EPYC, AMD EPYC 9755).", "rev-vdW-DF2 single point in our DFT code, with a search for lower electronic states (96 atoms): 81 s on 16 vCPUs (AMD EPYC).", "RPBE single point in our DFT code, with a search for lower electronic states (96 atoms): 101 s on 16 vCPUs (AMD EPYC).", "HSE06-D3(BJ) single point in our DFT code, with a search for lower electronic states (96 atoms): 31 s on one H200.", "ωB97M-V single point in our DFT code, with a search for lower electronic states (96 atoms): 87 s on one H200.", "rev-vdW-DF2 single points on 4 structures in our DFT code, with a search for lower electronic states (111 atoms): 552 s on 16 vCPUs (AMD EPYC).", "RPBE single points on 4 structures in our DFT code, with a search for lower electronic states (111 atoms): 613 s on 16 vCPUs (AMD EPYC).", "HSE06-D3(BJ) single points on 4 structures in our DFT code, with a search for lower electronic states (111 atoms): 132 s on one H100.", "ωB97M-V single points on 4 structures in our DFT code, with a search for lower electronic states (111 atoms): 350 s on one H100.", "r²SCAN+rVV10 force constants by finite differences in our DFT code, 5 runs (96 to 111 atoms): 323 to 11,128 s each on 16 vCPUs (AMD EPYC, Intel Xeon).", "r²SCAN+rVV10 force constants by finite differences in our DFT code, 2 runs (8 to 15 atoms): 130 to 469 s each on 8 vCPUs (AMD EPYC, AMD EPYC 9755)."]}